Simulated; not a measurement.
{"formula": "CuAu5", "space_group": "Amm2", "property": "Bader charges", "method": {"name": "r²SCAN, with Bader's analysis of the density", "program": "our DFT code", "known_error": "In our tests on over 100 crystals, our DFT code's and VASP's mean charges of an element differed by 0.01 e in the median, and by about 0.3 e at most, in perchlorates, where our DFT code's match a calculation with all the electrons."}, "notes": ["Sites are numbered by element in the order of the structure's list, and are given only where an element's atoms differ by 0.05 e or more.", "A Bader charge is not an oxidation state: in a salt it's usually smaller, and in an alloy it also counts how the atoms share the space.", "Our own script averages the atoms' charges, and gives any maximum of the density on a bond between two like atoms of a non-metal or metalloid to those atoms.", "Electrons between the atoms, as in an electride, count as an atom's unless the density has a maximum there.", "The values leave out spin–orbit coupling."], "caution": "The crystal's structure or ground state is in some doubt; see the notes after the results.", "values": {"mean_charges_e": {"Cu": 0.4, "Au": -0.08}, "charges_of_unlike_sites_e": {"Au1": -0.11, "Au2": -0.1, "Au3": -0.05, "Au4": -0.13, "Au5": -0.01}, "mean_basin_volumes_Å3": {"Cu": 11.8, "Au": 17.7}}, "structure": {"cell": {"a": 4.748, "b": 2.883, "c": 14.67}, "sites": [["Cu", "2a", 0, 0, 0], ["Au", "2a", 0, 0, 0.342], ["Au", "2a", 0, 0, 0.6583], ["Au", "2b", 0.5, 0, 0.1101], ["Au", "2b", 0.5, 0, 0.4478], ["Au", "2b", 0.5, 0, 0.7786]], "relaxed_in": "r²SCAN", "starting_structure": "a calculated one from the Alexandria database"}, "ground_state": {"method": "r²SCAN", "program": "our DFT code", "energy_above_hull_meV_per_atom": 35, "magnetic_order": "none"}, "notes_on_the_results": {"notes": ["The remaining notes are on the crystal's structure and ground state.", "Another structure of this formula, one from Alexandria in space group P4/mmm, lies 34 meV per atom below the crystal."]}, "run_times": {"this_property": ["Our DFT code, r²SCAN single point with Bader charges (6 atoms, 972 k-points): 47 s on 4 vCPUs (Intel Xeon)."]}}